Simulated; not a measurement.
{"formula": "TiFe2Ni9", "space_group": "P4/mmm", "property": "band gap", "method": {"name": "HSE06, without phonons or spin–orbit coupling", "program": "dft", "known_error": "In our tests HSE06 closed several narrow gaps, of up to 0.3 eV, and an optical one of 0.75 eV. A zero can also be false where the real crystal has a lower symmetry."}, "notes": ["The remaining notes are on the crystal's structure and ground state.", "r²SCAN puts the magnetic metals Cr, Fe and Co too low in energy beside many of their compounds, so one that has been made can seem unstable, most of all where that element is among its competing phases.", "r²SCAN can give a metal moments that are too large, or that the real one lacks, and can choose the wrong order."], "caution": "The crystal's structure or ground state is in some doubt; see the notes after the results.", "structure": {"cell": {"a": 3.535, "c": 10.611}, "sites": [["Ti", "1a", 0, 0, 0], ["Fe", "2g", 0, 0, 0.3365], ["Ni", "1c", 0.5, 0.5, 0], ["Ni", "2e", 0, 0.5, 0.5], ["Ni", "2h", 0.5, 0.5, 0.3348], ["Ni", "4i", 0, 0.5, 0.1711]], "relaxed_in": "r²SCAN", "starting_structure": "a calculated one from the Alexandria database"}, "values": {"band_gap_eV": 0.0}, "ground_state": {"method": "r²SCAN", "program": "dft", "energy_above_hull_meV_per_atom": 22, "band_gap_eV": 0.0, "magnetic_order": "ferromagnetic", "kind_of_order_is_decided_in_this_method": false}, "notes_on_the_results": {"notes": ["Neither spin has a gap at the Fermi level in HSE06.", "The remaining notes are on the crystal's structure and ground state.", "The magnetic order is undecided, since the lowest states are too close to rank with confidence."]}, "run_times": {"this_property": ["HSE06 single point with band energies (12 atoms, 128 k-points, bands at 7 k-points, spin-polarised): 1.7 min on 16 vCPUs (AMD EPYC).", "HSE06 single point (12 atoms, 128 k-points, spin-polarised): 84 s on 16 vCPUs (AMD EPYC).", "Together these used 50 vCPU-minutes."]}}